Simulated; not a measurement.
{"formula": "IrAsS", "space_group": "P2_13", "property": "band gap under pressure", "method": {"name": "r²SCAN, from cells of slightly less and more volume with the shape and atoms relaxed, at 0 K", "program": "dft", "known_error": "In our tests of r²SCAN on nine mostly stiff crystals without moments, the gap's dE/d ln V was on average 1.0 eV from the measured one and its dE/dP 7 meV per GPa, though a soft crystal's error per GPa can be many times that."}, "notes": ["The slopes leave out spin–orbit coupling, which can change them.", "The remaining notes are on the crystal's structure and ground state.", "The gap in r²SCAN is typically 20 to 30% too narrow, by our tests."], "values": {"gap_slope_with_pressure_meV_per_GPa": -12.9, "gap_slope_with_log_volume_eV": 2.35, "least_direct_gap_slope_with_log_volume_eV": -2.02, "hydrostatic_bulk_modulus_GPa": 182}, "structure": {"cell": {"a": 5.811}, "sites": [["Ir", "4a", 0.2531, 0.2531, 0.2531], ["As", "4a", 0.6331, 0.6331, 0.6331], ["S", "4a", 0.8628, 0.8628, 0.8628]], "relaxed_in": "r²SCAN", "starting_structure": "a calculated one from the Materials Project"}, "ground_state": {"method": "r²SCAN", "program": "dft", "energy_above_hull_meV_per_atom": 6, "band_gap_eV": 1.9, "band_gap_with_spin_orbit_eV": 1.81, "magnetic_order": "none"}, "notes_on_the_results": {"notes": ["With 2% less and more volume (steps of 0.02 in ln V), and the shape and atoms relaxed, the pressure changes by +3.83 and −3.46 GPa, which is a bulk modulus of 182 GPa.", "The r²SCAN gap changes by −49 meV when squeezed and by +46 meV when stretched, so dE/d ln V is 2.35 eV and dE/dP is −12.9 meV per GPa.", "The least direct gap changes by +39 meV when squeezed and by −42 meV when stretched, so its dE/d ln V is −2.02 eV and its dE/dP is 11.1 meV per GPa.", "The remaining notes are on the crystal's structure and ground state.", "The crystal lies 6 meV per atom above another structure of this formula, one built by analogy with a form of IrSbS, in space group Pca2_1."]}, "run_times": {"this_property": ["r²SCAN relaxation in a fixed cell, 3 runs (12 atoms, 250 k-points): from 10 s (3 steps) to 14 s (4 steps) on 16 vCPUs (AMD EPYC), summing to 36 s.", "r²SCAN single point with band energies, 3 runs (12 atoms, 54 k-points, bands at 32 k-points): 15 to 16 s each on 4 vCPUs (AMD EPYC), summing to 46 s.", "Together these used 13 vCPU-minutes."]}}